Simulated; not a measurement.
{"formula": "Bi4Ge3O12", "space_group": "I-43d", "property": "point defect", "of": {"defect": "F on O's site"}, "method": {"name": "HSE06 supercell at one k-point, with the atoms held where r²SCAN left them after a search in PBEsol, and corrected for its size", "program": "VASP 6.6.1, with our DFT code for the band gap and the permittivities, and pydefect 0.10.1 for the correction", "known_error": "Twenty donors' levels were 0.13 eV from measured ones on average, but the eight deeper than 0.1 eV were 0.3 off and the worst 1.2."}, "notes": ["Charges from +1 to −3 were calculated, in a supercell of 76 atoms whose images lie 10.5 Å apart. There, at one k-point, VASP relaxed 16 defect structures with PBEsol, and then, with r²SCAN, the best at each charge that the defect held. A relaxation stops, often at its first step in the second functional, once it is predicted to gain under 4 meV more in the first or 8 meV in the second, and that gain is counted. One that runs out of steps may have up to 50 meV left. The size correction (after Kumagai and Oba) uses a static permittivity of 15.5.", "A charge more negative than −1 would be unusual for this defect, and isn't counted. Its last electrons may be trapped on the host's atoms beside it.", "In such a compound of Bi, HSE06's gap may be too wide as well as too narrow, and the levels' depths err with it.", "The remaining notes are on the crystal's structure and ground state.", "With spin–orbit coupling a gap in r²SCAN is usually too narrow, so it needn't be nearer the real one than the gap without."], "caution": "Some of these results are doubtful; see the notes after them.", "structure": {"cell": {"a": 10.543}, "sites": [["Bi", "16c", 0.0865, 0.0865, 0.0865], ["Ge", "12a", 0.375, 0, 0.25], ["O", "48e", 0.0383, 0.1238, 0.6804]], "relaxed_in": "r²SCAN", "starting_structure": "a measured one from the Crystallography Open Database"}, "values": {"host_band_gap_eV": 4.96, "stable_charges": [1, -1], "further_charges_may_be_stable": true, "transition_levels": [{"charges": "+1/-1", "above_valence_band_eV": 3.22, "below_conduction_band_eV": 1.74}]}, "ground_state": {"method": "r²SCAN", "program": "our DFT code", "energy_above_hull_meV_per_atom": 0, "magnetic_order": "none"}, "notes_on_the_results": {"notes": ["VASP then ran HSE06 on five of the defect's structures and on the perfect cell, with the atoms held. Those are the states that were stable in r²SCAN or might become so, and the hybrid hasn't tested any other charge. The valence-band top is the perfect cell's highest level, moved by r²SCAN's step from its k-point to the true top, and the gap of 5.0 eV is HSE06's by our DFT code. These values leave out spin–orbit coupling, which narrows the ground state's gap by 0.47 eV.", "The study in r²SCAN has these doubts. At a charge of −3, but for the move of the conduction-band bottom to HSE06's, electrons are bound hardly more deeply than in the perfect crystal, if at all, and may lie on the host. So that charge isn't counted. Whether a charge more negative than −1 is stable isn't known, since that turns on an energy that this method can't give. The hybrid ran only on its structures, so a level beside a charge of −3 isn't settled here either.", "As the Fermi level rises through the gap, the defect's charge seems to go from +1 to −1, then −3. (+1/−1) lies 3.22 eV above the valence-band top and 1.74 eV below the conduction-band bottom. It takes more than one electron at once (negative U), and there the charge 0 lies 0.86 eV higher. (−1/−3) isn't settled, and came out 4.26 eV above the valence-band top and 0.70 eV below the conduction-band bottom. It takes more than one electron at once (negative U), and there the charge −2 lies 0.24 eV higher.", "Counting from the valence-band top, the study from r²SCAN's energies, in the same gap, has (+1/−1) at 3.12 eV; (−1/−3) at 4.20 eV. Not all of that study's levels are settled.", "At a charge of +1, it has 1 Ge at 1.83 Å and 1 Bi at 2.46 Å, where O had 1 Ge at 1.75 Å and 1 Bi at 2.18 Å. At a charge of −1, it has 2 Ge at 2.16 to 2.71 Å, 3 Bi at 2.46 to 2.81 Å and 2 O at 2.48 to 2.53 Å, where O had 1 Ge at 1.75 Å and 2 Bi at 2.18 to 2.61 Å, and lies 1.6 Å off the site. At a charge of −3, it has 3 Bi at 2.44 to 2.94 Å and 5 O at 2.79 to 2.93 Å, where O had 1 Ge at 1.75 Å, 2 Bi at 2.18 to 2.61 Å and 2 O at 2.79 Å, and lies 2.3 Å off the site, and one Bi atom has moved 0.8 Å towards the defect's site.", "At a charge of −3 it has moved so far that it is really an interstitial beside a vacancy. Only the nearest neighbours are listed, so longer bonds may be left out.", "The remaining notes are on the crystal's structure and ground state.", "The ground state's band edges weren't searched for again with spin–orbit coupling, so its gap with that may be too wide.", "Without spin–orbit coupling, a wide gap in r²SCAN of an oxide of Bi is typically within about 10% of the measured edge of absorption."]}, "run_times": {"this_property": ["Our DFT code, HSE06 single point with band energies (38 atoms, 2×2×2 k-mesh, bands at 2 k-points): 2.6 min on 16 vCPUs (Intel Xeon).", "Our DFT code, r²SCAN single point with band energies (38 atoms, 32 k-points, bands at 4 k-points): 48 s on 4 vCPUs (Intel Xeon).", "Our DFT code, r²SCAN DFPT Γ-point phonons, permittivity and Born charges with their ground state (38 atoms, 3×3×3 k-mesh): 12 min on 16 vCPUs (Intel Xeon).", "pydefect, finite-size charge corrections, 21 runs: 2 to 4 s each on 4 vCPUs (Intel Xeon), summing to 51 s.", "Its runs, timed or not, include those on the perfect crystal, and the semilocal search for the defect's structures."]}}